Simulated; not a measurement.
{"formula": "ZrCoGa", "space_group": "P-62m", "property": "a calculation that gave no result", "of": {"calculation": "magnetocrystalline anisotropy", "settings": {"functional": "r2SCAN", "self-consistent": false}}, "method": {"name": "magnetocrystalline anisotropy, for the crystal as relaxed in r²SCAN", "program": "dft"}, "notes": ["The remaining notes are on the crystal's structure and ground state.", "r²SCAN puts the magnetic metals Cr, Fe and Co too low in energy beside many of their compounds, so one that has been made can seem unstable, most of all where that element is among its competing phases.", "r²SCAN can give a metal moments that are too large, or that the real one lacks, and can choose the wrong order."], "caution": "The crystal's structure or ground state is in some doubt; see the notes after the results.", "structure": {"cell": {"a": 7.005, "c": 3.278}, "sites": [["Zr", "3f", 0.4, 0, 0], ["Co", "1a", 0, 0, 0], ["Co", "2d", "1/3", "2/3", 0.5], ["Ga", "3g", 0.735, 0, 0.5]], "relaxed_in": "r²SCAN", "starting_structure": "a calculated one from the Materials Project"}, "ground_state": {"method": "r²SCAN", "program": "dft", "energy_above_hull_meV_per_atom": 5, "magnetic_order": "ferrimagnetic", "kind_of_order_is_decided_in_this_method": false}, "notes_on_the_results": {"notes": ["The anisotropy is not settled, since the spins' response to spin–orbit coupling comes out unstable. An unstable response may be the method's fault, or the calculated collinear order may be no minimum.", "The remaining notes are on the crystal's structure and ground state.", "The magnetic order is undecided, since most of the net moment is that of Co spins, alone or in chains or layers, on which the other spins' couplings largely cancel, and no order was obtained that differs only in that these alternate."]}, "run_times": {"this_calculation": ["r²SCAN single point with force-theorem magnetic anisotropy, stopped by an error, 3 runs (9 atoms, 297 k-points, spin-polarised): 24 to 38 s each on 16 vCPUs (AMD EPYC), summing to 87 s."]}}